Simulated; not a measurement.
{"formula": "Cs2Cd2O3", "space_group": "P2_1/c", "property": "relaxed structure and formation energy", "method": {"name": "r²SCAN", "program": "dft", "known_error": "On oxides and halides in our tests, it missed measured formation enthalpies by 0.07 eV per atom and volumes by 1% on average. Its competing phases and elements may have used any of our builds. Put on one zero, their energies agreed within 0.13 meV per atom in nine of ten, but about one magnetic run in fifty ended in another state."}, "notes": ["A learned potential took the relaxation's first steps, and DFT finished it. No distortion of lower symmetry was looked for, except any that an order of spins or orbitals brings, so the crystal may be unstable against one.", "The hull is built from a list of measured and predicted phases of these elements, in the same method. Most of those were relaxed by a learned potential and then loosely by DFT, which in a few left the potential's cell as it was.", "A label such as O1 counts that element's sites, in the structure's order.", "The formation energy is relative to bcc Cs, hcp Cd and O₂ molecules.", "The gap of an oxide of Zn, Cd, In or tetravalent Sn in r²SCAN is often half the real one."], "values": {"formation_energy_eV_per_atom": -1.234, "energy_above_hull_meV_per_atom": 16, "cohesive_energy_eV_per_atom": 2.95, "band_gap_eV": 1.21, "gap_is_direct": false, "least_direct_gap_eV": 1.27, "density_g_per_cm3": 6.17, "volume_Å3_per_atom": 20.7, "magnetic_order": "none", "dimensions_of_bonding": 3, "is_polar": false, "nearest_neighbours_Å": {"Cd–O": 2.18, "Cs–O": 2.88}, "neighbours": {"Cs": "6 O (4 at 2.88 to 3.09 and 2 at 3.48 to 3.65 Å), 7 Cd at 3.47 to 3.81 Å and 1 Cs at 3.57 Å [2 more O at 3.93 to 3.96 Å]", "Cd": "4 O at 2.18 to 2.30 Å [CdO₄, with angles of 90 to 123°]", "O1": "2 Cd at 2.18 Å (180° apart) and 4 Cs (2 at 2.88 and 2 at 2.93 Å)", "O2": "3 Cd (1 at 2.23, 1 at 2.25 and 1 at 2.30 Å) and 4 Cs (2 at 3.02 to 3.09 and 2 at 3.48 to 3.65 Å)"}, "shortest_distances_of_other_pairs_Å": {"Cd–Cd": 3.23}, "lowest_mixture_of_other_formulas": [{"formula": "Cs2Cd3O4", "space_group": "C2/c", "share_of_atoms": 0.643, "formation_energy_eV_per_atom": -1.258, "structure_is_by_analogy": true}, {"formula": "Cs2CdO2", "space_group": "Pbcn", "share_of_atoms": 0.357, "formation_energy_eV_per_atom": -1.234, "structure_is_by_analogy": true}], "energy_above_that_mixture_meV_per_atom": 16}, "structure": {"cell": {"a": 6.545, "b": 6.802, "c": 7.206, "beta": 115.4}, "sites": [["Cs", "4e", 0.1827, 0.1331, 0.419], ["Cd", "4e", 0.3366, 0.6166, 0.5779], ["O", "2a", 0, 0, 0], ["O", "4e", 0.4064, 0.6357, 0.2991]], "relaxed_in": "r²SCAN", "before_relaxation": {"source": "a calculated one, made by putting other elements into a structure from the Materials Project or the Crystallography Open Database and relaxing it with the learned potential PET-OMat", "space_group": "P2_1/c", "cell": {"a": 6.695, "b": 7.025, "c": 7.177, "beta": 115.59}, "sites": [["Cs", "4e", 0.1809, 0.1381, 0.4237], ["Cd", "4e", 0.3347, 0.6163, 0.5753], ["O", "2a", 0, 0, 0], ["O", "4e", 0.4083, 0.6337, 0.2952]]}}, "notes_on_the_results": {"notes": ["Through its 4 O, Cd shares an edge with 1 Cd, and corners with 5 Cd (Cd–O–Cd 129 to 180°). That count leaves out Cs.", "Another structure of this formula, one from OQMD in space group C2/m, lies 3 meV per atom above the crystal, which counts as a tie, and its volume is about 6% larger.", "The relaxed crystal is itself among the listed phases, one built by analogy with a form of Rb₂Cd₂O₃.", "No moments survive from a start with parallel spins.", "The band gap is indirect, from the zone-boundary point k = (0.5, 0, 0) to Γ. The least direct gap lies at Γ. Here k is in the reciprocal axes of the conventional cell."]}, "run_times": {"relaxation_and_ground_state": ["The learned potential PET-MAD, first guess at the structure, which DFT may not use (14 atoms): 15 s on 4 vCPUs (AMD EPYC).", "r²SCAN single point, 2 runs (14 atoms): 44 s (36 k-points, spin-polarised) and 51 s (150 k-points) on 4 vCPUs.", "r²SCAN relaxation (14 atoms, 36 k-points, 5 steps): 7 s on 16 vCPUs (AMD EPYC).", "r²SCAN single point with band energies, 2 runs (14 atoms, 36 k-points): 9 s (bands at 10 k-points) and 39 s (bands at 99 k-points) on 4 vCPUs (Intel Xeon 6975P-C).", "Together these used 12 vCPU-minutes."]}}